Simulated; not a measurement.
{"formula": "BiIn2Se4", "space_group": "P4/nnc", "property": "point defect", "of": {"defect": "Br on Se's site"}, "method": {"name": "DD-RSH-CAM supercell at one k-point, with the atoms held where r²SCAN+rVV10 left them after a search in PBEsol, and corrected for its size", "program": "VASP 6.6.1, with our DFT code for the band gap and the permittivities, and pydefect 0.10.1 for the correction", "known_error": "Seventeen donors' levels were 0.19 eV from measured ones on average, but the six deeper than 0.1 eV were 0.4 off and the worst 1.7."}, "notes": ["Charges from +1 to −1 were calculated, in a supercell of 56 atoms whose images lie 11.1 Å apart. There, at one mean-value k-point, away from Γ, VASP relaxed eleven defect structures with PBEsol, and then, with r²SCAN+rVV10, the best at each charge that the defect held. A relaxation stops, often at its first step in the second functional, once it is predicted to gain under 4 meV more in the first or 8 meV in the second, and that gain is counted. One that runs out of steps may have up to 50 meV left. The size correction (after Kumagai and Oba) uses a static permittivity of 10.6 to 19.8 by axis.", "VASP then ran DD-RSH-CAM on four of the defect's structures and on the perfect cell, with the atoms held. Those are the states that were stable in r²SCAN or might become so, and the hybrid hasn't tested any other charge. The valence-band top is the perfect cell's highest level, moved by r²SCAN's step from its k-point to the true top, and the gap of 2.5 eV is DD-RSH-CAM's by our DFT code. These values leave out spin–orbit coupling, which narrows the ground state's gap by 0.46 eV. DD-RSH-CAM's share of exact exchange falls from 100% at short range to 13% at long range, which is the inverse of the crystal's electronic permittivity, and is half way between at 0.4 Å.", "Only the nearest neighbours are listed, so longer bonds may be left out.", "The remaining notes are on the crystal's structure and ground state.", "Without spin–orbit coupling, the gap in r²SCAN+rVV10 of a compound of Pb, Bi or Po can be far wider than the real one, as it is in PbTe and Bi₂Te₃.", "With spin–orbit coupling a gap in r²SCAN+rVV10 is usually too narrow, so it needn't be nearer the real one than the gap without."], "caution": "The crystal's structure or ground state is in some doubt; see the notes after the results.", "values": {"host_band_gap_eV": 2.52, "stable_charges": [1, -1], "transition_levels": [{"charges": "+1/-1", "above_valence_band_eV": 2.01, "below_conduction_band_eV": 0.5}]}, "structure": {"origin_choice": 2, "cell": {"a": 7.837, "c": 13.611}, "sites": [["Bi", "4e", 0.25, 0.25, 0.1322], ["In", "4c", 0.25, 0.75, 0.75], ["In", "4d", 0.25, 0.75, 0], ["Se", "16k", 0.064, 0.5789, 0.1257]], "relaxed_in": "r²SCAN+rVV10", "starting_structure": "a guess, made by putting other elements into another crystal's structure, and relaxing or resizing it with learned potentials"}, "ground_state": {"method": "r²SCAN+rVV10", "program": "our DFT code", "energy_above_hull_meV_per_atom": 0, "magnetic_order": "none"}, "notes_on_the_results": {"notes": ["As the Fermi level rises through the gap, the defect's charge goes from +1 to −1. (+1/−1) lies 2.01 eV above the valence-band top and 0.50 eV below the conduction-band bottom. It takes more than one electron at once (negative U), and there the charge 0 lies 0.21 eV higher.", "Counting from the valence-band top, the study from r²SCAN+rVV10's energies, in HSE06's gap of 2.3 eV, has (+1/−1) at 1.76 eV. That puts (+1/−1) 0.53 eV below HSE06's conduction-band bottom.", "At a charge of +1, it has 2 In at 2.76 Å and 1 Bi at 3.25 Å, where Se had 2 In at 2.61 Å and 1 Bi at 2.96 Å. At a charge of −1, it has 2 In at 2.66 to 3.11 Å, where Se had 2 In at 2.61 Å and 1 Bi at 2.96 Å (of which 1 Bi is now 3.27 Å away), and lies 0.9 Å off the site, and one In atom has moved 0.8 Å off its site.", "The remaining notes are on the crystal's structure and ground state.", "The ground state's band edges weren't searched for again with spin–orbit coupling, so its gap with that may be too wide."]}, "run_times": {"this_property": ["Our DFT code, r²SCAN DFPT permittivity and Born charges with their ground state (28 atoms, 16 k-points, further k-points of its own for the field's response): 43 s on 16 vCPUs (AMD EPYC).", "Our DFT code, RPA@r²SCAN dielectric matrix at one q-point with its ground state (28 atoms, 1 k-point, 3,487 empty bands, 100 eV screening cutoff): 2.5 min on 16 vCPUs (AMD EPYC).", "Our DFT code, DD-RSH-CAM single point (28 atoms, 18 k-points): 4.0 min on 32 vCPUs (Intel Xeon).", "Our DFT code, DD-RSH-CAM's screened stand-in single point with band energies (28 atoms, 18 k-points, bands at 2 k-points): 4.4 min on 32 vCPUs (AMD EPYC).", "Our DFT code, r²SCAN single point (28 atoms, 18 k-points): 26 s on 4 vCPUs (AMD EPYC).", "Our DFT code, r²SCAN single point (28 atoms, 75 k-points): 13 s on 16 vCPUs (AMD EPYC).", "Our DFT code, r²SCAN single point with band energies, 3 runs (28 atoms, 18 k-points): from 14 s (bands at 16 k-points) to 36 s (bands at 17 k-points) on 16 vCPUs (AMD EPYC), summing to 68 s.", "Our DFT code, HSE06 single point with band energies (28 atoms, 18 k-points, bands at 2 k-points): 4.2 min on 32 vCPUs (AMD EPYC).", "Our DFT code, r²SCAN single point with band energies (28 atoms, 32 k-points, bands at 4 k-points): 14 s on 16 vCPUs (AMD EPYC).", "Our DFT code, r²SCAN DFPT Γ-point phonons, permittivity and Born charges with their ground state (28 atoms, 16 k-points, further k-points of its own for the field's response): 2.0 min on 16 vCPUs (AMD EPYC).", "pydefect, finite-size charge corrections, 26 runs: 2 to 4 s each on 4 vCPUs, summing to 70 s.", "Its runs, timed or not, include those on the perfect crystal, and the semilocal search for the defect's structures."]}}